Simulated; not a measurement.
{"formula": "BaSrFe4O8", "space_group": "P-31m", "property": "pair of antisites", "of": {"defect": "Ba and Sr on each other's sites", "charge": 0}, "method": {"name": "r²SCAN+U (U = 2.5 eV on Fe) supercell, relaxed in a fixed cell", "program": "dft", "known_error": "It wasn't checked against measurement; in our tests larger cells changed it by up to 0.52 eV, and may change it by more where the two atoms aren't neighbours or leave their sites."}, "notes": ["Two nearby atoms of unlike elements, from among Ba, Fe and Sr, were exchanged in an antiferromagnetic supercell of 112 atoms that repeats every 10.9 Å, and all atoms were relaxed in the fixed cell.", "Only the neutral defect was calculated, though in a crystal with a gap a charged one may cost less.", "The remaining notes are on the crystal's structure and ground state.", "In our tests on oxides, the gap in r²SCAN with a U missed measured ones by 0.5 eV on average, and was about as often too wide as too narrow.", "r²SCAN+U can choose the wrong magnetic order, or give one to a crystal that really has none."], "caution": "Some of these results are doubtful; see the notes after them.", "values": {"energy_to_exchange_two_nearby_atoms_eV": 0.99}, "structure": {"cell": {"a": 5.457, "c": 8.084}, "sites": [["Ba", "1a", 0, 0, 0], ["Sr", "1b", 0, 0, 0.5], ["Fe", "4h", "1/3", "2/3", 0.2283], ["O", "2c", "1/3", "2/3", 0], ["O", "6k", 0.3389, 0, 0.2902]], "relaxed_in": "r²SCAN+U (U = 2.5 eV on Fe)", "starting_structure": "a measured one from the Crystallography Open Database"}, "ground_state": {"method": "r²SCAN+U", "program": "dft", "energy_above_hull_meV_per_atom": 0, "magnetic_order": "antiferromagnetic"}, "notes_on_the_results": {"notes": ["The cheapest pair is Ba–Sr (4.04 Å), whose exchange takes 0.99 eV.", "The mean distance to the atoms that were nearest to each site goes from 3.07 to 3.05 Å with Sr on Ba's site (12 O, which end at 2.80 to 3.22 Å) and from 2.51 to 2.62 Å with Ba on Sr's site (6 O).", "The crystal's gap in r²SCAN+U is 3.66 eV, and the swap leaves no level deep in it, and no free electrons or holes.", "With a U, electrons can settle in several states. Those beside the swap weren't fully searched, and no start moved an electron between atoms, so a lower state may have been missed.", "A learned potential (PET-OMat) gave DFT its first guess. It also pushed the atoms around this pair to look for other minima, and the lowest that it reached in that way led DFT to the same energy as another starting structure. Further pairs were relaxed only with that potential, which puts Fe–Sr (3.84 Å) and Ba–Fe (3.65 Å) higher, though it can misrank them.", "The remaining notes are on the crystal's structure and ground state.", "Learned potentials relaxed some other structures of this formula and put them higher, and DFT didn't calculate them, so one may still be lower."]}, "run_times": {"this_property": ["The learned potential PET-OMat, relaxations of a supercell with an antisite pair (112 atoms, 3 defect positions): 2.0 min on 16 vCPUs (AMD EPYC).", "r²SCAN+U relaxation in a fixed cell, 3 runs (112 atoms, 3 k-points, spin-polarised): from 2.2 min to 3.3 min (both of those: 6 steps) on 16 vCPUs (Intel Xeon), summing to 7.8 min.", "r²SCAN+U single point, 2 runs (14 atoms, spin-polarised): 11 s (96 k-points) and 27 s (24 k-points) on 4 vCPUs.", "r²SCAN+U single point (112 atoms, 12 k-points, spin-polarised): 2.2 min on 16 vCPUs (Intel Xeon).", "Together these used 3.2 vCPU-hours.", "Its runs, timed or not, include those on the perfect crystal."]}}